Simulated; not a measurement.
{"formula": "IrSbTe", "space_group": "P2_13", "property": "point defect", "of": {"defect": "As on Te's site"}, "method": {"name": "HSE06 supercell at one k-point, with the atoms held where r²SCAN left them after a search in PBEsol, and corrected for its size", "program": "VASP 6.6.1, with our DFT code for the band gap and the permittivities, and pydefect 0.10.1 for the correction", "known_error": "Only two deep acceptors' levels were checked, which were 0.06 and 0.13 eV deeper than measured."}, "notes": ["Charges from +1 to −1 were calculated, in a supercell of 48 atoms whose images lie 11.2 Å apart. There, at one mean-value k-point, away from Γ, VASP relaxed six defect structures with PBEsol, and then, with r²SCAN, the best at each charge that the defect held. A relaxation stops, often at its first step in the second functional, once it is predicted to gain under 4 meV more in the first or 8 meV in the second, and that gain is counted. One that runs out of steps may have up to 50 meV left. The size correction (after Kumagai and Oba) uses a static permittivity of 23.", "This method can miss carriers that trap themselves on low-spin Co in its oxides, so it may miss one on Ir here, and a shallow level may in truth be deep.", "Only the nearest neighbours are listed, so longer bonds may be left out.", "A shallow level's depth isn't the hybrid's own, since the model takes its mass and permittivity from the study in r²SCAN."], "caution": "Some of these results are doubtful; see the notes after them.", "structure": {"cell": {"a": 6.448}, "sites": [["Ir", "4a", 0.0021, 0.0021, 0.0021], ["Sb", "4a", 0.6268, 0.6268, 0.6268], ["Te", "4a", 0.3749, 0.3749, 0.3749]], "relaxed_in": "r²SCAN", "starting_structure": "a calculated one from the Materials Project"}, "values": {"host_band_gap_eV": 1.26, "stable_charges": [0, -1], "transition_levels": [{"charges": "0/-1", "above_valence_band_eV": 0.0, "below_conduction_band_eV": 1.26, "kind": "shallow acceptor"}]}, "ground_state": {"method": "r²SCAN", "program": "our DFT code", "energy_above_hull_meV_per_atom": 0, "magnetic_order": "none"}, "notes_on_the_results": {"notes": ["VASP then ran HSE06 on two of the defect's structures and on the perfect cell, with the atoms held. Those are the states that were stable in r²SCAN or might become so, and the hybrid hasn't tested any other charge. The valence-band top is the perfect cell's highest level, moved by r²SCAN's step from its k-point to the true top, and the gap of 1.3 eV is HSE06's by our DFT code. These values leave out spin–orbit coupling, which narrows the ground state's gap by 0.03 eV.", "As the Fermi level rises through the gap, the defect's charge goes from 0 to −1. (0/−1) is shallow: no deeper state of its hole was found, and a hydrogen-like model with a calculated band mass of 0.32 free-electron masses binds it by under 0.01 eV. No positive state was found to be stable in the gap.", "Counting from the valence-band top, the study from r²SCAN's energies, in the same gap, has (0/−1) shallow, under 0.01 eV from the valence-band top by a hydrogen-like model.", "At a charge of −1, it has 3 Ir at 2.62 Å and 1 Sb at 2.67 Å, where Te had 3 Ir at 2.69 Å and 1 Sb at 2.81 Å.", "In HSE06 some of the charge is in a band at a charge of 0, so that state is left out.", "These further numbers aren't settled. A state at a charge of 0 isn't counted, since some of the charge is in a band. If it is counted, then by HSE06's own states, at 0 and −1, (0/−1) lies 0.08 eV above the valence-band top. The energy of so spread a hole depends on the cell. At its one k-point, the perfect crystal's highest filled level lies 0.20 eV below the valence-band top, and the hole gains up to 0.12 eV by exchange with itself.", "Another form of this crystal is 4 meV per atom lower, so this one may be unstable to a distortion that this supercell can't hold.", "The remaining notes are on the crystal's structure and ground state.", "Without spin–orbit coupling, a narrow gap in r²SCAN of a compound of Sb, Te, Hg or Tl can be too wide as well as too narrow."]}, "run_times": {"this_property": ["Our DFT code, r²SCAN single point (12 atoms, 32 k-points): 9 s on 4 vCPUs (AMD EPYC).", "Our DFT code, HSE06 single point with band energies (12 atoms, 54 k-points, bands at 3 k-points): 92 s on 16 vCPUs (AMD EPYC).", "Our DFT code, r²SCAN single point with band energies (12 atoms, 5×5×5 k-mesh, bands at 4 k-points): 13 s on 4 vCPUs (AMD EPYC).", "Our DFT code, r²SCAN DFPT Γ-point phonons, permittivity and Born charges with their ground state (12 atoms, 5×5×5 k-mesh, further k-points of its own for the field's response): 53 s on 16 vCPUs (AMD EPYC).", "pydefect, finite-size charge corrections, 6 runs: 2 to 3 s each on 4 vCPUs, summing to 17 s.", "Its runs, timed or not, include those on the perfect crystal, and the semilocal search for the defect's structures."]}}